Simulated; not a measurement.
{"formula": "LaMgCuSn2", "space_group": "I-4m2", "property": "optical response and colour of a metal", "method": {"name": "r²SCAN", "program": "dft", "known_error": "In our tests on 21 metals, its reflectance near 633 nm missed the measured one by 4 percentage points in the median, but by 19 to 28 in copper, TiN and AuAl₂, and in an earlier test by 38 in VN."}, "notes": ["The spectrum is that of independent particles, without local fields or spin–orbit coupling. The free electrons' damping isn't calculated, but taken as 0.1 eV. The transitions between bands are smeared by 0.1 eV, and their lifetimes, which would smooth peaks and dips, are left out.", "A reflectance is a flat surface's at normal incidence, and the colour is that of its mirror reflection in daylight. They and ε are means over polarisations. The film is free-standing and has that mean ε, and the sunlight is AM1.5G. The sphere is far smaller than the wavelength, and a value for a range is a mean over photon energy.", "r²SCAN puts the filled d bands of Cu too high, so any transitions from them begin too low, in a true metal by some tenths of an eV. r²SCAN misplaces the f levels of La, so the transitions from or to them are unreliable.", "The lowest plasmon is taken as the first energy at which ε₁ rises through zero with an ε₂ under 2, or under 5 if that zero is sharp. The strongest peak of energy loss can lie far higher. Over 8 eV ε₁ often grazes zero, so the plasmon can be many eV wide, and another zero could have counted. Its energy hasn't been tested against measurement."], "structure": {"cell": {"a": 4.497, "c": 11.906}, "sites": [["La", "2a", 0, 0, 0], ["Mg", "2c", 0, 0.5, 0.25], ["Cu", "2d", 0, 0.5, 0.75], ["Sn", "4e", 0, 0, 0.3813]], "relaxed_in": "r²SCAN", "starting_structure": "a calculated one from the Alexandria database"}, "values": {"unscreened_plasma_energy_of_free_electrons_eV": 3.29, "least_unscreened_plasma_energy_over_polarisations_eV": 2.88, "polarisation_of_plasmon_and_onset": "along c", "lowest_plasmon_eV": 12.83, "interband_onset_eV": null, "reflectance_percent": {"450 nm": 51, "550 nm": 54, "633 nm": 52, "650 nm": 52}, "permittivity_at_633_nm": {"ε1": 5.5, "ε2": 22}, "interband_ε2": {"0.5 eV": 37, "0.75 eV": 25, "1 eV": 20, "1.25 eV": 21, "1.5 eV": 18, "2 eV": 22, "3 eV": 14, "5 eV": 8.7}, "colour_CIELAB": {"L*": 78, "a*": -1, "b*": 3, "C*": 3}, "sunlight_absorbed_by_an_opaque_piece_percent": 47, "daylight_through_a_10_nm_film_percent": 22, "width_of_hyperbolic_range_eV": 0.0, "absorption_of_a_small_sphere_in_water_um2_per_um3": {"400 to 700 nm": 14, "700 to 1350 nm": 6.1}, "mean_interband_ε2_from_800_to_2500_nm": 22}, "ground_state": {"method": "r²SCAN", "program": "dft", "energy_above_hull_meV_per_atom": 83, "magnetic_order": "none"}, "notes_on_the_results": {"notes": ["The free electrons' plasma energy is 3.29 eV (2.9 across c and 4.0 along c). The plasmon is given for light polarised along c, where the crystal conducts best. That polarisation's ε₁ first rises through zero at 1.05 eV, but with an ε₂ of 20 that is too damped to count as a plasmon. The lowest zero that is sharp, or has little loss, is the plasmon at 12.83 eV.", "Up to 8 eV, the mean ε₂ of the transitions between bands has a local peak of 22 at 2.0 eV. For light polarised along c, the ε₂ of the transitions between bands is already over 1 at 0.3 eV, the lowest energy that is looked at, so no onset is given. A clear window, in which it stays under 1 just above the plasmon, is looked for only where the plasmon lies under 5 eV.", "At 633 nm, depending on the polarisation, it reflects 51% across c and 56% along c, a contrast of 6 points by the unrounded values.", "The absorption of a small sphere of it in water has no strong, clear peak between 0.5 and 5 eV, but rises to 58 μm² per μm³ by 5 eV. The sphere's plasmon needs ε₁ near −3.5 and a small ε₂.", "From 2.00 eV to 2.90 eV, ε₁ is negative for one polarisation and positive for another, and that is the widest of several such stretches. But to count as hyperbolic it has to be larger in size than ε₂ in both, and no such range is 0.05 eV wide. Within that stretch it comes nearest at 2.17 eV, where ε is 3.6 + 21i across c and −4.1 + 22i along c."]}, "run_times": {"this_property": ["r²SCAN single point with independent-particle optics (5 atoms, 512 k-points, 82 bands, k·p interpolation between the k-points): 2.2 min on 4 vCPUs (Intel Xeon)."]}}